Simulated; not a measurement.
{"formula": "Ra2InNbO6", "space_group": "Fm-3m", "property": "spin–orbit splittings at the band edges", "method": {"name": "r²SCAN with spin–orbit coupling", "program": "dft", "known_error": "In our tests on 11 semiconductors with no atom heavier than tellurium, r²SCAN's split-off energies were typically 5% under the measured ones (in Carrier and Wei, arXiv:cond-mat/0403409), while its gaps are usually too narrow, and its spin splittings have had only one test against measurement (Sakano et al., arXiv:1205.3005)."}, "notes": ["The bands, and so the gap, were made self-consistent with spin–orbit coupling, with no atom moved.", "The crystal has an inversion, which with time reversal keeps every level twofold, so no band's spins are split.", "The remaining notes are on the crystal's structure and ground state.", "Nearly all the compounds of Ra from which the hull is built are copies of like elements' compounds, so a missing competing phase is likelier than usual.", "In a wide-gap oxide of Ti, V, Nb, Ta, Mo or W, the gap in r²SCAN is typically 0 to 15% below the measured edge of absorption, by our tests."], "values": {"r²SCAN_gap_without_the_coupling_eV": 4.0, "r²SCAN_gap_with_the_coupling_eV": 4.0, "valence_top_at": "Γ", "conduction_bottom_at": "X", "valence_spin_splitting_meV": 0, "valence_spin_splitting_coefficient_α_eV_Å": 0, "conduction_spin_splitting_meV": 0, "conduction_spin_splitting_coefficient_α_eV_Å": 0}, "structure": {"cell": {"a": 8.398}, "sites": [["Ra", "8c", 0.25, 0.25, 0.25], ["In", "4a", 0, 0, 0], ["Nb", "4b", 0.5, 0.5, 0.5], ["O", "24e", 0.2613, 0, 0]], "relaxed_in": "r²SCAN", "starting_structure": "a guess, made by putting other elements into another crystal's structure, with its cell estimated from like compounds, by learned potentials and a fit to DFT's volumes"}, "ground_state": {"method": "r²SCAN", "program": "dft", "energy_above_hull_meV_per_atom": 0, "magnetic_order": "none"}, "notes_on_the_results": {"notes": ["Without the coupling, the valence edge at Γ is a threefold level. With it, the second pair of levels there lies under 1 meV lower than the first, and the third 18 meV lower. The closest fit to one threefold level has a split-off energy of 18 meV. That doesn't count as a value, since without the coupling another level lies only 256 meV beyond it, and may be among those pairs.", "Without the coupling, the conduction edge isn't a threefold level that lies clear of the other bands, so it gets no split-off energy."]}, "run_times": {"this_property": ["r²SCAN+SOC single point with band energies (10 atoms, 4×4×4 k-mesh, with a search for the band edges over many further k-points): 30 s on 16 vCPUs (Intel Xeon)."]}}